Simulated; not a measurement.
{"material": "perovskite SrZrO₃ with 2 In for Zr and 1 O vacancy in 8 formula units, in the lowest arrangement found, stress-free", "wanted": "its permittivity, soft modes and gap, as a capacitor's dielectric", "series": ["perovskite SrMO₃ with 2 In for M and 1 O vacancy in 8 formula units, in the lowest arrangement found, stress-free: M changes", "perovskite SrZrO₃ with 2 M for Zr and 1 O vacancy in 8 formula units, in the lowest arrangement found, stress-free: M changes", "perovskite AZrO₃ with 2 In for Zr and 1 O vacancy in 8 formula units, in the lowest arrangement found, stress-free: A changes"], "method": "Plane-wave PAW DFT in VASP 6.6.1 (a patched build, r10), at 0 K and without spin, in a neutral periodic cell, Sr₈Zr₆In₂O₂₃. It has a cutoff of 600 eV, mostly the GW potentials, a correction for Pulay stress, and 8 k-points, moved a quarter of a step off Γ. The learned potential PET-MAD relaxed all 11 distinct arrangements of the added and missing atoms. It then searched for distortions from 188 shaken starts, and PBEsol relaxed its lowest 2 minima and went on from the lowest. The arrangements had two searches, of which the second and longer favoured symmetric ones, and replaced the first only if PBEsol put it 3 meV per formula unit lower. As the cell repeats, its added In atoms form endless rows of sites under 4 Å apart. Each functional relaxed the atoms and the lattice itself, and went on downhill wherever a vibration at Γ was unstable, alone or with a strain, whose stiffness was taken from the learned potential. So only distortions with this cell's period were tried. Force constants are by central differences: along all 114 directions in PBEsol, and along the soft and polar ones (19 in r²SCAN+rVV10 and 19 in the LDA) in the others, with PBEsol's between the rest. Optical permittivities and Born charges are by perturbation theory, which VASP doesn't have for meta-GGAs. So each permittivity that is labelled r²SCAN+rVV10 has that functional's structure and forces, but PBEsol's optical part and Born charges on that structure. For fields of 1 MV/cm, the atoms are relaxed at fixed strain under the field's forces on their zero-field Born charges, with the symmetry that the field leaves. Gaps are on a finer mesh through Γ. A hybrid's is for the r²SCAN+rVV10 structure, as PBEsol's gap there plus the hybrid's change from it on a coarse mesh. The dielectric-dependent hybrid is PBE0 with its share of exact exchange set to 1 over PBEsol's mean optical permittivity there.", "definitions": "Permittivities are relative and at fixed strain, for one domain with classical ions at 0 K, and have no part from moving walls, hopping defects or carriers. a, b and c are the conventional axes of the ideal perovskite structure, as this cell deforms them. Where it shears them, values along a, b and c are along the three perpendicular directions that lie nearest to them. A mean is a third of the trace. A numerical range is for every force constant being 0.1 eV/Å² stiffer or softer, and a permittivity is given as over a value where a direction that carries a dipole is too flat to resolve. The permittivity between two fields is the change in electric displacement over the change in field, each applied to the relaxed cell. An axis's soft mode is the lowest transverse vibration that gives at least a tenth of the ions' permittivity along it, or else the one that gives most. Where several give about a tenth, a slight change in the forces can change which that is. A negative frequency is an imaginary one. A polar distortion is one that allows a polarisation which the ions on their ideal sites wouldn't, and may be only a dopant's off-centring. Shifts are from the nearest ideal sites, less the anions' mean shift. Their polarisation has no part from the electrons, and includes that of the atoms that move around a dopant or vacancy, which isn't ferroelectricity. Space groups hold within 0.012 Å, and coordinations are Hoppe's effective ones. A cell's framework is the bonds of the cations on Zr's sites, up to 1.3 times each one's mean length. The cell counts as its phase while it keeps most of the ideal framework's bonds, gains few others, and keeps roughly its shape, so it may be tilted, distorted, or rebuilt around a dopant.", "known_errors": ["Against measurements, where the first method is judged by marks that were set beforehand. In these checks alone, a cell with any polar distortion counts as having a 1/ε of 0, since none of the measured crystals is ferroelectric.", "1/ε of zirconates, hafnates, scandates and like perovskites at room temperature, in r²SCAN+rVV10, PBEsol and the LDA: 22 values are off by a mean 10%, 13% and 11%, or with signs −2.5%, −8% and −2.3% (mark 20%). That passes.", "1/ε between undoped oxides or their axes, in r²SCAN+rVV10, PBEsol and the LDA: 20 changes are off by 23%, 24% and 26% of their mean size (mark 50%); the sign is right in 20, 20 and 20 of 20 (mark 80%). That passes. Scored again afterwards, with each polar cell's own permittivity: 20 changes are off by 24%, 26% and 26% of their mean size; the sign is right in 20, 19 and 20 of 20.", "1/ε with doping or alloying, in rutile, perovskites and MgO, where Al in rutile has only a sign, in r²SCAN+rVV10, PBEsol and the LDA: 7 changes are off by 132%, 122% and 136% of their mean size (mark 50%); the sign is right in 8, 5 and 7 of 10 (mark 80%). That misses. Scored again afterwards, with each polar cell's own permittivity: 7 changes are off by 62%, 72% and 63% of their mean size; the sign is right in 8, 6 and 7 of 10.", "The permittivity in a field has no check against measurements for such oxides.", "Undoped oxides' soft modes at room temperature, in r²SCAN+rVV10, PBEsol and the LDA: 11 values are off by a mean 17%, 27% and 15%, or with signs −14%, −27% and −9% (mark 15%). That misses.", "Undoped oxides' lattice constants at room temperature, in r²SCAN+rVV10, PBEsol and the LDA: 12 values are off by a mean 0.2%, 0.3% and 1.2%, or with signs −0.2%, −0.3% and −1.2% (mark 0.5%). That passes.", "Undoped oxides' optical permittivity, which for the first method is PBEsol's on its structure, in r²SCAN+rVV10, PBEsol and the LDA: 7 values are off by a mean 15%, 16% and 15%, or with signs 15%, 16% and 15% (mark 10%). That misses.", "Undoped oxides' gaps, mostly optical ones, in HSE06, the dielectric-dependent hybrid, r²SCAN+rVV10, PBEsol and the LDA: 18 values are off by a mean 8%, 6%, 29%, 42% and 40%, or with signs −2.6%, 3.0%, −29%, −42% and −40% (mark 10%); 11 changes are off by 38%, 20%, 38%, 48% and 43% of their mean size (mark 50%); the sign is right in 10, 11, 10, 9 and 10 of 11 (mark 80%). That passes.", "A ferroelectric cell's permittivity is that of one frozen domain. So a dopant or strain that makes it more polar can lower it here, and yet raise it at room temperature, by bringing the Curie point nearer. No such permittivity has a check against measurements.", "A finer k-mesh moved a soft mode's force constant by up to 0.1 eV/Å² in rutile, anatase and SrTiO₃, which is about 3% of a permittivity of 100, and 30% of one of 1,000. Equivalent axes can differ by as much. Four cases were repeated whole on finer meshes, which moved their gaps by under 1%.", "In the first 63 repeats in Quantum ESPRESSO, with other potentials, PBEsol's 1/ε differed by a median 3%. Soft crystals differed more: KTaO₃'s permittivity was about 330 here and 2,500 there, and BaO's 109 and 75.", "A doped cell is one arrangement, and not an average over them. So the arrangement, and the cell's shape, can decide the sign of a change, and of a trend with the share.", "The learned potential slightly favours polar forms. Of the first 135 cells that were searched again from another seed, two ended lower, by 1 and 4 meV per formula unit. "], "static_permittivity_along_a_b_c": {"r²SCAN+rVV10": [30.7, 25.8, 25.7], "PBEsol": [33.7, 26.9, 27.5], "LDA": [30.0, 24.2, 24.8]}, "mean_static_permittivity": {"r²SCAN+rVV10": 27.4, "PBEsol": 29.4, "LDA": 26.3}, "principal_static_permittivities": {"r²SCAN+rVV10": [23.9, 27.6, 30.7], "PBEsol": [25.5, 28.9, 33.7], "LDA": [23.1, 25.9, 30.0]}, "optical_permittivity_along_a_b_c": {"PBEsol on the r²SCAN+rVV10 structure": [4.46, 4.65, 4.65], "PBEsol": [4.45, 4.66, 4.65], "LDA": [4.45, 4.64, 4.64]}, "along a (the most polarisable axis in PBEsol)": {"static_permittivity's_numerical_range": {"r²SCAN+rVV10": [29.8, 31.6], "PBEsol": [32.6, 34.9], "LDA": [29.1, 30.9]}, "permittivity_between_fields_of_±1_MV_per_cm": {"r²SCAN+rVV10": 30.5, "PBEsol": 33.6, "LDA": 29.7}, "polarisation_gained_in_each_field_uC_per_cm2": {"r²SCAN+rVV10": [2.62, 2.62], "PBEsol": [2.89, 2.89], "LDA": [2.54, 2.54]}, "energy_stored_in_each_field_J_per_cm3": {"r²SCAN+rVV10": [1.3, 1.3], "PBEsol": [1.45, 1.45], "LDA": [1.26, 1.26]}}, "soft_mode_along_a_b_c_per_cm": {"r²SCAN+rVV10": [107, 222, 232], "PBEsol": [102, 142, 227], "LDA": [107, 224, 235]}, "its_share_of_the_ions'_permittivity": {"r²SCAN+rVV10": [0.18, 0.32, 0.15], "PBEsol": [0.15, 0.11, 0.16], "LDA": [0.16, 0.26, 0.13]}, "the_cell's_lowest_and_highest_optical_vibration_per_cm": {"PBEsol": [62, 764]}, "gap_eV": {"r²SCAN+rVV10": 2.78, "PBEsol": 2.44, "LDA": 2.47, "HSE06": 3.81, "dielectric-dependent hybrid": 4.27}, "dielectric-dependent_hybrid's_share_of_exact_exchange": 0.218, "space_group": {"r²SCAN+rVV10": "Pm, with a polar distortion", "PBEsol": "Pm, with a polar distortion", "LDA": "Pm, with a polar distortion"}, "a_b_c_A": {"r²SCAN+rVV10": [4.098, 4.101, 4.109], "PBEsol": [4.091, 4.093, 4.101], "LDA": [4.052, 4.057, 4.066]}, "angles_deg": {"r²SCAN+rVV10": [90.5, 90.0, 90.0], "PBEsol": [90.6, 90.0, 90.0], "LDA": [90.6, 90.0, 90.0]}, "volume_per_formula_unit_A3": {"r²SCAN+rVV10": 69.06, "PBEsol": 68.67, "LDA": 66.84}, "mean_polar_shift_of_Zr_along_a_b_c_A": {"r²SCAN+rVV10": [0.0, 0.023, 0.022], "PBEsol": [0.0, 0.022, 0.025], "LDA": [0.0, 0.023, 0.024]}, "polarisation_of_the_ions'_shifts_by_formal_charges_uC_per_cm2": {"r²SCAN+rVV10": 2.8, "PBEsol": 2.9, "LDA": 3.0}, "mean_angle_at_the_anions_that_join_octahedra_deg": {"r²SCAN+rVV10": 155.1, "PBEsol": 154.3, "LDA": 153.5}, "what_explains_them_in_r²SCAN+rVV10": {"by_element": {"Sr": {"mean_bond_A": 2.656, "shortest_bond_A": 2.426, "coordination": 7.3, "largest_shift_A": 0.25, "mean_PBEsol_born_charge_along_a_b_c_e": [2.5, 2.46, 2.48]}, "Zr": {"mean_bond_A": 2.097, "shortest_bond_A": 2.082, "coordination": 6.0, "largest_shift_A": 0.04, "mean_PBEsol_born_charge_along_a_b_c_e": [5.9, 5.77, 5.73]}, "In": {"mean_bond_A": 2.099, "shortest_bond_A": 2.032, "coordination": 5.0, "largest_shift_A": 0.11, "mean_PBEsol_born_charge_along_a_b_c_e": [2.22, 3.71, 3.75]}, "O": {"largest_shift_A": 0.6, "mean_PBEsol_born_charge_along_a_b_c_e": [-2.6, -2.68, -2.68]}}, "framework's_bonds": {"ideal": 46, "lost": 0, "new": 0}, "cations_on_the_sites_beside_each_anion_vacancy": ["In In"], "valence_edge": {"over_the_mean_potential_at_the_oxygen_cores_eV": 121.71, "elements'_shares": {"O": 0.88, "In": 0.08}}, "conduction_edge": {"over_the_mean_potential_at_the_oxygen_cores_eV": 124.49, "elements'_shares": {"O": 0.39, "In": 0.36, "Sr": 0.12, "Zr": 0.12}}}, "changes": {"from": "perovskite SrZrO₃, stress-free", "1000 over the mean static permittivity": {"r²SCAN+rVV10": 7.4, "PBEsol": 7.3, "LDA": 7.5, "methods_agree_on_the_sign": "yes"}, "the permittivity between fields of ±1 MV/cm along the most polarisable axis": {"r²SCAN+rVV10": -5.4, "PBEsol": -5.8, "LDA": -5.4, "methods_agree_on_the_sign": "yes"}, "the gap, in eV": {"r²SCAN+rVV10": -1.52, "PBEsol": -1.32, "LDA": -1.33, "HSE06": -1.54, "dielectric-dependent hybrid": -1.5, "methods_agree_on_the_sign": "yes"}}, "r²SCAN+rVV10_structure": {"cell_A": [[8.197, 0.0, 0.0], [0.0, 8.202, -0.032], [0.0, -0.032, 8.218]], "fractional_positions": {"Sr": "0.0000 0.9940 0.0210; 0.0000 0.9770 0.5092; 0.0000 0.4834 0.0087; 0.0000 0.4867 0.5195; 0.5000 0.0049 0.9887; 0.5000 0.0211 0.4887; 0.5000 0.5288 0.9952; 0.5000 0.5180 0.4777", "Zr": "0.2531 0.2521 0.2525; 0.2485 0.7522 0.2519; 0.2525 0.7518 0.7519; 0.7469 0.2521 0.2525; 0.7515 0.7522 0.2519; 0.7475 0.7518 0.7519", "In": "0.2378 0.2462 0.7466; 0.7622 0.2462 0.7466", "O": "0.2265 0.2164 0.0019; 0.0000 0.2995 0.2730; 0.2070 0.0016 0.2848; 0.3046 0.2847 0.5000; 0.0000 0.2175 0.6829; 0.3076 0.9988 0.7247; 0.2916 0.7821 0.0035; 0.0000 0.7219 0.2020; 0.2927 0.5026 0.2205; 0.2084 0.7184 0.5020; 0.0000 0.7965 0.7826; 0.2245 0.5013 0.7910; 0.7735 0.2164 0.0019; 0.5000 0.2011 0.2213; 0.7930 0.0016 0.2848; 0.6954 0.2847 0.5000; 0.6924 0.9988 0.7247; 0.7084 0.7821 0.0035; 0.5000 0.7826 0.2941; 0.7073 0.5026 0.2205; 0.7916 0.7184 0.5020; 0.5000 0.7008 0.7228; 0.7755 0.5013 0.7910"}}, "run_times": ["a search with the learned potential PET-MAD (39 atoms): 146 s on 16 vCPUs (Intel Xeon).", "a search with the learned potential PET-MAD (39 atoms): 203 s on 32 vCPUs (Intel Xeon).", "PBEsol relaxation in VASP, 3 runs (39 atoms): 394 to 432 s each on 32 vCPUs (AMD EPYC, Intel Xeon).", "PBEsol forces on displaced atoms in VASP, 8 runs (39 atoms): 1,361 to 2,368 s each on 32 vCPUs (AMD EPYC, Intel Xeon).", "r²SCAN+rVV10 relaxation in VASP (39 atoms): 1,674 s on 32 vCPUs (Intel Xeon).", "PBEsol permittivity and Born charges by perturbation theory in VASP, 2 runs (39 atoms): 2,388 to 2,837 s each on 32 vCPUs (AMD EPYC).", "r²SCAN+rVV10 forces on displaced atoms in VASP, 5 runs (39 atoms): 925 to 1,503 s each on 32 vCPUs (AMD EPYC, Intel Xeon).", "r²SCAN+rVV10 relaxation under constant forces in VASP (39 atoms): 1,247 s on 32 vCPUs (AMD EPYC).", "r²SCAN+rVV10 levels on a fine mesh in VASP (39 atoms): 1,212 s on 32 vCPUs (AMD EPYC).", "PBEsol relaxation under constant forces in VASP (39 atoms): 372 s on 32 vCPUs (Intel Xeon).", "PBEsol levels on a fine mesh in VASP, 2 runs (39 atoms): 860 to 1,006 s each on 32 vCPUs (AMD EPYC, Intel Xeon).", "LDA relaxation in VASP (39 atoms): 407 s on 32 vCPUs (Intel Xeon).", "LDA forces on displaced atoms in VASP, 3 runs (39 atoms): 331 to 1,448 s each on 32 vCPUs (AMD EPYC, Intel Xeon).", "LDA permittivity and Born charges by perturbation theory in VASP (39 atoms): 2,051 s on 32 vCPUs (AMD EPYC).", "LDA relaxation under constant forces in VASP (39 atoms): 345 s on 32 vCPUs (AMD EPYC).", "LDA levels on a fine mesh in VASP (39 atoms): 816 s on 32 vCPUs (AMD EPYC).", "HSE06 single point in VASP (39 atoms): 1,094 s on 32 vCPUs (AMD EPYC).", "dielectric-dependent hybrid single point in VASP (39 atoms): 1,178 s on 32 vCPUs (Intel Xeon)."]}